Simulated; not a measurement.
{"formula": "Pb(IO3)2", "space_group": "Pbcn", "property": "electric field gradients and quadrupole couplings", "method": {"name": "r²SCAN+rVV10", "program": "dft", "known_error": "In our tests on 74 crystals, 83 quadrupole couplings of various elements lay typically 10% from the measured ones, and within 25% four times in five, though small ones can be far off."}, "notes": ["The gradients are for atoms at rest. Vzz is the tensor's principal value of largest size. A coupling is the size of eQVzz/h, for the isotope's tabulated quadrupole moment Q (Stone, IAEA, INDC(NDS)-0833, 2021). A site's number counts its element's sites in the structure's order.", "Spin–orbit coupling is left out, which can move the gradients at and beside Pb and I. In our tests it moved some heavy elements' by next to nothing, and Bi's in Bi₂Se₃ by over half.", "We haven't compared a gradient at Pb with measurement, so the known error doesn't cover it.", "The remaining notes are on the crystal's structure and ground state.", "The gap in r²SCAN+rVV10 is typically 20 to 30% too narrow, by our tests.", "With spin–orbit coupling a gap in r²SCAN+rVV10 is usually too narrow, so it needn't be nearer the real one than the gap without."], "caution": "The crystal's structure or ground state is in some doubt; see the notes after the results.", "structure": {"cell": {"a": 16.692, "b": 5.52, "c": 6.013}, "sites": [["Pb", "4c", 0, 0.2464, 0.25], ["I", "8d", 0.1625, 0.2445, 0.7028], ["O", "8d", 0.0695, 0.1024, 0.6037], ["O", "8d", 0.113, 0.4057, 0.9312], ["O", "8d", 0.2087, 0.0059, 0.3538]], "relaxed_in": "r²SCAN+rVV10", "starting_structure": "a calculated one from the Materials Project"}, "values": {"sites": {"Pb": {"Vzz_1e21_V_per_m2": -13.8, "asymmetry": 0.38}, "I": {"Vzz_1e21_V_per_m2": -55.2, "asymmetry": 0.11, "Vzz_axis": "at 62° to its shortest bond (to O)", "isotope": "127I", "quadrupole_coupling_size_MHz": 919, "highest_NQR_line_MHz": 275}, "O1": {"Vzz_1e21_V_per_m2": 14.2, "asymmetry": 0.49, "isotope": "17O", "quadrupole_coupling_size_MHz": 8.81, "highest_NQR_line_MHz": 2.53}, "O2": {"Vzz_1e21_V_per_m2": 14.3, "asymmetry": 0.08, "isotope": "17O", "quadrupole_coupling_size_MHz": 8.86, "highest_NQR_line_MHz": 2.65}, "O3": {"Vzz_1e21_V_per_m2": 14.2, "asymmetry": 0.09, "isotope": "17O", "quadrupole_coupling_size_MHz": 8.79, "highest_NQR_line_MHz": 2.63}}}, "ground_state": {"method": "r²SCAN+rVV10", "program": "dft", "energy_above_hull_meV_per_atom": 0, "magnetic_order": "none"}, "notes_on_the_results": {"notes": ["Among the atoms of I, Vzz lies along 4 different directions.", "By Löwdin's projections, I's p orbital along the axis of Vzz holds 1.15 electrons, and the two across it 0.84 each on average. These counts move charge from anions to cations, so they compare only between sites with like neighbours, and to about 0.03 electron. In our tests such counts followed large changes of a gradient, but not always those of about 10%.", "The remaining notes are on the crystal's structure and ground state.", "The ground state's band edges weren't searched for again with spin–orbit coupling, so its gap with that may be too wide."]}, "run_times": {"this_property": ["r²SCAN+rVV10 single point with electric field gradients (36 atoms, 72 k-points): 24 s on 16 vCPUs (AMD EPYC).", "r²SCAN+rVV10 single point (36 atoms, 72 k-points): 34 s on 16 vCPUs (AMD EPYC).", "Together these used 15 vCPU-minutes."]}}